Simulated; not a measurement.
{"formula": "Ba2NiRhO6", "space_group": "Fm-3m", "property": "surface energy and band edges", "of": {"face": "(1 1 1)", "termination": "half a plane of Ni, with BaO3 at 1.18 Å beneath it as cut"}, "method": {"name": "r²SCAN+U (U = 2.4 eV on Ni) on a slab, with HSE06 for the band edges that are marked so", "program": "dft", "known_error": "Magnets with a gap are untested, and on ten faces of other crystals ionisation energies were on average 0.8 eV too low in r²SCAN and 0.4 eV off in HSE06, and up to 1.7 and 1.1 too low. No slab in those tests had a U."}, "notes": ["The slab was started in the crystal's magnetic order, and no other was tried at the face.", "The band edges are the crystal's own, and leave out the face's states in the gap.", "The moments are sizes, for each element's outermost atoms, however deep those lie. Each is within a sphere whose radius is about 0.4 of its atom's shortest bond, so a change in that bond at the face changes the value by that alone.", "The cut leaves half of one plane on each side, and a face that ends in a whole plane can have very different values.", "With a U, the d or f electrons at a face may have several states, and no other was sought.", "The slab is bare and stoichiometric. A learned potential (PET-OMat) chose its cut and starting positions, from which r²SCAN+U relaxed it, with its middle held. A reconstruction may have been missed.", "The remaining notes are on the crystal's structure and ground state.", "r²SCAN+U can choose the wrong magnetic order, or give one to a crystal that really has none."], "caution": "The crystal's structure or ground state is in some doubt; see the notes after the results.", "values": {"surface_energy_J_per_m2": 0.96, "ionisation_energy_eV": 4.87, "electron_affinity_eV": 4.35, "ionisation_energy_hse06_eV": 5.43, "electron_affinity_hse06_eV": 4.19, "gap_at_face_eV": 0.37, "filled_surface_states_above_valence_top_eV": 0.15, "tensile_surface_stress_averaged_over_directions_N_per_m": -0.7, "outer_atoms_move_out_from_slab_middle_A": {"Ni": -0.63}, "moment_within_spheres_of_topmost_atoms_μB": {"Ni": 1.48, "Rh": 1.1}, "their_moment_within_spheres_in_the_crystal_μB": {"Ni": 1.71, "Rh": 1.23}}, "structure": {"cell": {"a": 8.026}, "sites": [["Ba", "8c", 0.25, 0.25, 0.25], ["Ni", "4a", 0, 0, 0], ["Rh", "4b", 0.5, 0.5, 0.5], ["O", "24e", 0.2581, 0, 0]], "relaxed_in": "r²SCAN+U (U = 2.4 eV on Ni)", "starting_structure": "a calculated one from the Alexandria database", "slab": {"atoms": 200, "thickness_A": 23.2, "surface_cell": {"a": 5.67, "b": 19.68, "gamma": 90.0}}}, "ground_state": {"method": "r²SCAN+U", "program": "dft", "energy_above_hull_meV_per_atom": 19, "magnetic_order": "antiferromagnetic"}, "notes_on_the_results": {"notes": ["The cut breaks 21.5 Ba–O (2.84 Å) and 10.8 Ni–O (2.07 to 2.09 Å) bonds per nm², for the two new faces together.", "The remaining notes are on the crystal's structure and ground state.", "In its magnetic order, a distortion shifts atoms by up to 0.01 Å, which is averaged out in the structure that is given.", "The crystal has moments on Rh, which has no U, and in our tests on such compounds the gap in r²SCAN+U was typically a third of HSE06's.", "The ground state leaves out spin–orbit coupling, which is strong on Rh, and can change or remove the moments, and with them the order and any gap."]}, "run_times": {"this_property": ["The learned potential PET-OMat, first guess at the structure, which DFT may not use (40 atoms): 14 s on 4 vCPUs (AMD EPYC).", "The learned potential PET-OMat, screening and relaxations of candidate slabs, 4 runs: from 62 s (at most 96 atoms, 1 face) to 6.5 min (at most 200 atoms, 4 faces) on 16 vCPUs, summing to 12 min.", "r²SCAN+U single point, 2 runs (200 atoms, spin-polarised, cell with vacuum): 13 min (10 k-points) and 18 min (30 k-points) on 32 vCPUs (Intel Xeon).", "r²SCAN+U single point, 21 runs (spin-polarised): from 18 s (40 atoms, 75 k-points) to 18 min (200 atoms, 10 k-points, cell with vacuum) on 16 vCPUs, summing to 57 min.", "r²SCAN+U relaxation in a fixed cell, 10 runs (spin-polarised, cell with vacuum): from 39 s (40 atoms, 16 k-points, 5 steps) to 11 min (200 atoms, 8 k-points, 5 steps) on 16 vCPUs, summing to 39 min.", "r²SCAN+U single point with band energies, 4 runs (spin-polarised): from 15 s (40 atoms, 36 k-points, bands at 1 k-point) to 14 min (200 atoms, 10 k-points, bands at 13 k-points, cell with vacuum) on 16 vCPUs (AMD EPYC), summing to 28 min.", "r²SCAN+U single point with band energies (40 atoms, 16 k-points, bands at 1 k-point, spin-polarised): 29 s on 4 vCPUs (AMD EPYC).", "HSE06 single point with band energies (40 atoms, 16 k-points, bands at 2 k-points, spin-polarised): 42 s on 32 vCPUs (AMD EPYC).", "HSE06 single point, 4 runs (spin-polarised, cell with vacuum): from 4.1 min (40 atoms, 16 k-points) to 14 min (120 atoms, 3 k-points) on 16 vCPUs (AMD EPYC), summing to 31 min.", "Together these used 61 vCPU-hours.", "These runs were for 5 cuts of its faces together."]}}